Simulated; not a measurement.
{"guest": "Ga", "face": "tetragonal MoSi₂(112)", "about": "Ga in place of Si, from the face inwards. That bears on whether it gathers at the face of a growing film of MoSi2, or is buried in it. The face was cut from the crystal with a = 3.22, c = 7.87 Å, with Si outermost. Its outer atoms shift off their symmetric places, in patterns that lie within 0.02 eV a cell of one another.", "method": "Plane-wave PAW DFT in VASP 6.6.1, with its usual datasets at 450 eV. rev-vdW-DF2 made the structures, from the proposals of the learned potential PET-MAD. RPBE, BEEF-vdW and r²SCAN+rVV10 are single points on those, with all lengths scaled to each one's own lattice. The face is an ideal one, in a small cell with no other defect, and energies are electronic unless they say otherwise. The slab is Mo20Si48, 10.3 Å thick with its lowest 20 atoms held, in a cell of 0.83 nm² by 24 Å. Its k-mesh is 3×2 shifted for structures and 4×4 shifted for energies, which are extrapolated from a Gaussian smearing of 0.2 eV, and have a dipole correction. The slab's runs have no spin, and each state was tested for a magnet from one start in rev-vdW-DF2. As the clean slab relaxed, an atom moved by 0.34 Å from the ideal cut. Against rev-vdW-DF2's, lengths are +0.5% in RPBE, +0.0% in BEEF-vdW, -0.5% in r²SCAN+rVV10. The guest is counted from GaH3 less 3/2 H2, in the gas, and the atom that it replaces from solid Si, which needn't be in equilibrium with this compound.", "search": "One Si atom was replaced in each of 4 of its planes. At each site, PET-MAD relaxed 32 starts up to 1.5 Å off the site, and DFT the lowest one or two that stayed within 2.4 Å of it and left the other atoms on theirs. Any structure in which whole planes of the film had slid was set aside, even if lower, since these values are for the unfaulted film. The guest may be lower between the atoms, on top of the face, or where a neighbour has filled the site, none of which is sought here, and nor is any barrier.", "known_errors": ["Our check against measurements, mostly quoted ones, had only lone atoms in pure metals, with no halogen and only two on a lattice site. It added the interstitials' zero-point energies. For the deepest H's energy against the enthalpy of solution in the bulk, in 14 cases (H), rev-vdW-DF2 was off by a mean 0.11 eV (24% of their mean size), and by 21% in the changes between them, which met our mark. The first figure is 42% in RPBE, 52% in BEEF-vdW and 23% in r²SCAN+rVV10. For the face's state against the deepest, beside the enthalpy of segregation, in 15 cases (C, S, Si and H), rev-vdW-DF2 was off by a mean 0.29 eV (23% of their mean size), and by 56% in the changes between them, which missed our mark. The first figure is 25% in RPBE, 25% in BEEF-vdW and 30% in r²SCAN+rVV10. Those on a lattice site were off by 0.70 eV (50%) and 0.75 eV (79%), against measurements that we had marked beforehand as weak.", "In random samples, the differences between a case's states and tops moved by a mean 0.01 eV (1% of their mean size) and at most 0.10 eV, in 174 cases, with two more k-points each way in rev-vdW-DF2. Lone atoms' formation energies then moved by a mean 0.01 eV (1% of their mean size) and at most 0.14 eV, in 171 cases. The Bader charges' grid wasn't tested.", "Our DFT code, a second code with its own datasets, differed on the energies between states and tops by a mean 0.02 eV (1% of their mean size) and at most 0.14 eV, in 122 cases, and in r²SCAN+rVV10 by a mean 0.02 eV (1% of their mean size) and at most 0.15 eV, in 122 cases. It didn't repeat the formation energies.", "On lattice sites, a larger slab moved those differences in rev-vdW-DF2 by a mean 0.11 eV (13% of their mean size) and at most 0.53 eV, in 18 cases, and the formation energies by a mean 0.09 eV (5% of their mean size) and at most 0.59 eV, in 20 cases.", "Between the atoms, a larger slab moved those differences in rev-vdW-DF2 by a mean 0.08 eV (4% of their mean size) and at most 0.37 eV, in 9 cases, and the formation energies by a mean 0.05 eV (4% of their mean size) and at most 0.20 eV, in 9 cases.", "With three times the starts, on the same potential, 1 of 119 states and 1 of 15 tops were new or over 0.05 eV lower."], "sites": [{"site_under_the_outermost_atoms_Å": 0.0, "the_guest_lies": "in the site", "formation_energy_eV": {"rev-vdW-DF2": -1.79, "RPBE": -1.45, "BEEF-vdW": -1.69, "r²SCAN+rVV10": -1.82, "range": "0.37 eV, 22% of their mean size", "signs": "agree"}, "energy_over_that_at_4.4_Å_eV": {"rev-vdW-DF2": -0.91, "RPBE": -0.98, "BEEF-vdW": -1.03, "r²SCAN+rVV10": -0.84, "range": "0.19 eV, 20% of their mean size", "signs": "agree"}, "in_rev-vdW-DF2": {"move_off_the_site_Å": 0.22, "height_over_the_clean_face's_outermost_atoms_Å": 0.17, "nearest_neighbours_Å": {"Mo": [2.58, 2.74], "Si": [2.62, 2.66, 2.72, 2.97, 3.07]}, "bader_charge_e": 0.21, "largest_move_of_a_film_atom_Å": 0.06, "it_and_its_neighbours_Å": "Ga 0.00 0.00 0.17; Mo 0.06 -2.22 -1.16; Si 0.05 0.12 -2.45; Si -2.24 1.28 -0.46; Si 2.30 1.30 -0.46; Mo 0.06 2.40 -1.15; Si -2.21 -1.00 -1.54; Si 2.31 -1.01 -1.58"}}, {"site_under_the_outermost_atoms_Å": 0.5, "the_guest_lies": "in the site", "formation_energy_eV": {"rev-vdW-DF2": -1.48, "RPBE": -1.12, "BEEF-vdW": -1.35, "r²SCAN+rVV10": -1.54, "range": "0.42 eV, 31% of their mean size", "signs": "agree"}, "energy_over_that_at_4.4_Å_eV": {"rev-vdW-DF2": -0.6, "RPBE": -0.64, "BEEF-vdW": -0.69, "r²SCAN+rVV10": -0.56, "range": "0.13 eV, 21% of their mean size", "signs": "agree"}, "in_rev-vdW-DF2": {"move_off_the_site_Å": 0.27, "height_over_the_clean_face's_outermost_atoms_Å": -0.21, "nearest_neighbours_Å": {"Si": [2.49, 2.61, 2.7, 2.74], "Mo": [2.64, 2.82, 2.85]}, "bader_charge_e": 0.05, "largest_move_of_a_film_atom_Å": 0.09, "it_and_its_neighbours_Å": "Ga 0.00 0.00 -0.21; Si 2.13 -1.27 -0.07; Si 0.10 2.21 -1.58; Mo -2.20 1.08 -1.16; Si -2.38 -1.26 -0.03; Si 0.09 -2.34 -1.63; Mo 2.42 1.08 -1.15; Mo 0.11 -0.04 -3.06"}}, {"site_under_the_outermost_atoms_Å": 2.5, "the_guest_lies": "in the site", "formation_energy_eV": {"rev-vdW-DF2": -0.82, "RPBE": -0.41, "BEEF-vdW": -0.59, "r²SCAN+rVV10": -0.92, "range": "0.51 eV, 74% of their mean size", "signs": "agree"}, "energy_over_that_at_4.4_Å_eV": {"rev-vdW-DF2": 0.06, "RPBE": 0.07, "BEEF-vdW": 0.07, "r²SCAN+rVV10": 0.06, "range": "0.01 eV, of values near zero", "signs": "agree"}, "in_rev-vdW-DF2": {"move_off_the_site_Å": 0.03, "height_over_the_clean_face's_outermost_atoms_Å": -2.47, "nearest_neighbours_Å": {"Si": [2.47, 2.56, 2.6, 2.66, 2.72], "Mo": [2.6, 2.66, 2.67, 2.69, 2.69]}, "bader_charge_e": 0.09, "largest_move_of_a_film_atom_Å": 0.14, "it_and_its_neighbours_Å": "Ga 0.00 0.00 -2.47; Si -0.36 -0.08 -0.03; Si -0.02 -2.25 -3.70; Mo -0.02 0.05 -5.07; Si -0.02 2.30 -3.69; Si 2.24 -1.12 -1.57; Mo 2.29 1.21 -3.08; Mo -0.02 2.31 -1.12; Mo -2.33 1.21 -3.08; Mo -0.02 -2.32 -1.11; Si -2.32 -1.11 -1.58"}}, {"site_under_the_outermost_atoms_Å": 4.4, "the_guest_lies": "in the site", "formation_energy_eV": {"rev-vdW-DF2": -0.88, "RPBE": -0.48, "BEEF-vdW": -0.66, "r²SCAN+rVV10": -0.99, "range": "0.51 eV, 68% of their mean size", "signs": "agree"}, "in_rev-vdW-DF2": {"move_off_the_site_Å": 0.04, "height_over_the_clean_face's_outermost_atoms_Å": -4.33, "nearest_neighbours_Å": {"Si": [2.62, 2.63, 2.63, 2.65, 2.77, 3.12, 3.12], "Mo": [2.64, 2.66, 2.68, 2.69, 2.71]}, "bader_charge_e": 0.11, "largest_move_of_a_film_atom_Å": 0.06, "it_and_its_neighbours_Å": "Ga 0.00 0.00 -4.33; Si 2.27 -1.14 -3.70; Si 0.00 2.26 -5.67; Si -2.28 -1.14 -3.70; Mo -0.01 -2.31 -3.03; Si 0.00 -2.28 -5.68; Mo 0.00 2.33 -3.04; Mo 2.31 1.16 -5.05; Mo -2.31 1.16 -5.05; Mo 0.00 0.02 -7.04; Si -0.03 0.01 -1.56; Si -2.26 1.12 -2.49; Si 2.27 1.12 -2.50"}}], "run_times": ["rev-vdW-DF2 single points on a crystal at several volumes in VASP, 2 runs (2 to 3 atoms): 395 to 444 s each on 16 vCPUs (AMD EPYC).", "RPBE single points on a crystal at several volumes in VASP, 2 runs (2 to 3 atoms): 23 to 72 s each on 16 vCPUs (AMD EPYC).", "BEEF-vdW single points on a crystal at several volumes in VASP, 2 runs (2 to 3 atoms): 395 to 454 s each on 16 vCPUs (AMD EPYC).", "r²SCAN+rVV10 single points on a crystal at several volumes in VASP, 2 runs (2 to 3 atoms): 367 to 568 s each on 16 vCPUs (AMD EPYC).", "a search with the learned potential PET-MAD, 5 runs (68 atoms): 65 to 144 s each on 16 vCPUs (AMD EPYC, Intel Xeon).", "rev-vdW-DF2 relaxation of a slab in VASP, with the learned potential PET-MAD choosing the steps, 8 runs (68 atoms): 408 to 933 s each on 16 vCPUs (AMD EPYC, Intel Xeon).", "rev-vdW-DF2 single point on a slab in VASP, with Bader's charges by critic2, 6 runs (68 atoms): 613 to 1,218 s each on 16 vCPUs (AMD EPYC, Intel Xeon).", "RPBE, BEEF-vdW and r²SCAN+rVV10 single points on a slab in VASP, 5 runs (68 atoms): 2,508 to 6,543 s each on 16 vCPUs (AMD EPYC, Intel Xeon).", "rev-vdW-DF2 test for spin in VASP, 5 runs (68 atoms): 759 to 2,022 s each on 16 vCPUs (AMD EPYC, Intel Xeon).", "rev-vdW-DF2 relaxation of a molecule, and its single points in four functionals, in VASP, 2 runs (2 to 4 atoms): 132 to 321 s each on 16 vCPUs (AMD EPYC)."]}